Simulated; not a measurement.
{"formula": "Zr2CoRh", "space_group": "Pmn2_1", "property": "plasma frequency and Fermi velocity", "method": {"name": "r²SCAN", "program": "The DFT code and BoltzTraP2 26.3.1", "known_error": "In our tests on 28 metals, its plasma frequencies missed the measured ones by 13% in the median and were mostly too high, most of all in the magnets Fe and FeSn, at 1.7 and 2.6 times the measured."}, "notes": ["BoltzTraP2 interpolated the bands from 2981 irreducible k-points. The sums over the Fermi surface are at 300 K, without spin–orbit coupling. The plasma frequency is Drude's, unscreened. All electrons are taken to have one mean free path λ, which isn't calculated. Correlations that make electrons heavier are left out.", "These are the figures of the magnetic order that is given, and can change much with that order.", "The remaining notes are on the crystal's structure and ground state.", "r²SCAN puts the magnetic metals Cr, Fe and Co too low in energy beside many of their compounds, so one that has been made can seem unstable, most of all where that element is among its competing phases.", "r²SCAN can give a metal moments that are too large, or that the real one lacks, and can choose the wrong order."], "values": {"plasma_frequency_eV": 2.62, "rms_fermi_velocity_1e5_m_per_s": 3.16, "resistivity_times_mean_free_path_1e-16_ohm_m2": 24.1, "lowest_plasma_frequency_eV": 2.32, "highest_plasma_frequency_eV": 2.82, "resistivity_times_mean_free_path_along_best_axis_1e-16_ohm_m2": 20.8, "resistivity_times_mean_free_path_along_worst_axis_1e-16_ohm_m2": 29.4}, "structure": {"cell": {"a": 4.373, "b": 6.084, "c": 5.195}, "sites": [["Zr", "2a", 0, 0.0724, 0], ["Zr", "2a", 0, 0.5771, 0.2225], ["Co", "2a", 0, 0.2026, 0.5305], ["Rh", "2a", 0, 0.7025, 0.7037]], "relaxed_in": "r²SCAN", "starting_structure": "a calculated one from the Open Quantum Materials Database"}, "ground_state": {"method": "r²SCAN", "program": "dft", "energy_above_hull_meV_per_atom": 80, "magnetic_order": "antiferromagnetic"}, "notes_on_the_results": {"notes": ["The plasma frequency is 2.82 eV along c, 2.69 along a and 2.32 along b, with a root mean square of 2.62. On their own k-mesh, these sums have 0.45 states per eV and atom at the Fermi level.", "The resistivity times λ is 20.8 × 10⁻¹⁶ Ω m² along c, 23.6 along a and 29.4 along b, with a harmonic mean of 24.1."]}, "run_times": {"this_property": ["r²SCAN single point with band energies, 12 runs (8 atoms, 672 k-points, spin-polarised): from 25 s (bands at 162 k-points) to 2.8 min (bands at 320 k-points) on 16 vCPUs, summing to 12 min.", "BoltzTraP2, band interpolation and Boltzmann transport, 4 runs (8 atoms, 10 bands): from 6 s (162 irreducible k-points) to 78 s (2,981 irreducible k-points) on 4 vCPUs (AMD EPYC), summing to 1.7 min.", "Together these used 3.4 vCPU-hours."]}}